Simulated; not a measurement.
{"formula": "V6MnSi", "space_group": "Pm-3", "property": "magnetic ground state among collinear orders", "method": {"name": "r²SCAN", "program": "dft", "known_error": "On metals of V to Ni other than oxides and halides in our tests, it told rightly whether a magnet has a net moment or is an antiferromagnet in 82 of 96, made strong magnets' net moments 14% too large on average, and gave moments to 13 of 22 that have no magnetic order. Its competing phases and elements may have used any of our builds. Put on one zero, their energies agreed within 0.13 meV per atom in nine of ten, but about one magnetic run in fifty ended in another state."}, "notes": ["The moments are spins alone, and a site's is that within a sphere whose radius is about 0.4 of its atom's shortest bond.", "Moments that are too large can reverse the polarisation's sign, as they do in iron.", "In our tests r²SCAN made most magnetic metals' net moments too large, a few by over half. A weak moment can be several times too large, and even a large one may not be real."], "caution": "Some of these results are doubtful; see the notes after them.", "structure": {"cell": {"a": 4.681}, "sites": [["V", "6f", 0.247, 0, 0.5], ["Mn", "1a", 0, 0, 0], ["Si", "1b", 0.5, 0.5, 0.5]], "relaxed_in": "r²SCAN", "starting_structure": "a calculated one from the Alexandria database"}, "values": {"magnetic_order": "ferrimagnetic", "kind_of_order_is_decided_in_this_method": true, "net_moment_μB_per_formula_unit": 0.11, "magnetisation_T": 0.012, "site_moments_μB": {"V": -0.27, "Mn": 2.24}, "spin_polarisation_at_fermi_level_percent": -3, "list_of_orders": [{"order": "parallel spins on Mn with V opposed", "energy_meV_per_magnetic_atom": 0}, {"order": "spins opposed in 1/3 of the Mn–Mn pairs at 4.68 Å", "energy_meV_per_magnetic_atom": 81}, {"order": "spins opposed in all of the Mn–Mn pairs at 4.68 Å (1.3 μB on Mn)", "energy_meV_per_magnetic_atom": 111}, {"order": "no moments", "energy_meV_per_magnetic_atom": 125}]}, "ground_state": {"method": "r²SCAN", "program": "dft", "energy_above_hull_meV_per_atom": 30}, "notes_on_the_results": {"notes": ["By their coarse meshes of k-points, the list's energies can be several meV off.", "The polarisation is averaged over about 0.1 eV, and is negative since it favours the minority spin.", "This is the lowest state found from 16 collinear starts. The list's distances and energies, per Mn, are from rougher runs with fewer k-points, on the structure relaxed from parallel spins. With the two compared states relaxed and with the full k-points, the best other state whose large spins aren't parallel lies 77 meV per Mn higher."]}}